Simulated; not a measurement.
{"formula": "SrGd2Al2O7", "space_group": "I4/mmm", "property": "Mössbauer parameters", "of": {"nucleus": "155Gd"}, "method": {"name": "r²SCAN", "program": "dft", "known_error": "In our tests its isomer shifts missed 17 measured ones by 0.02 mm/s on average, of a range of 0.7."}, "notes": ["The parameters are for atoms at rest. Velocities are for the γ ray of 86.5 keV. The coupling is eQVzz, for the ground level's tabulated quadrupole moment Q of +1270 mb (Stone, IAEA, INDC(NDS)-0833, 2021).", "The isomer shift is against a source in SmPd₃, from the density at the nucleus by a straight line that is fitted to the measured shifts of 17 sites. Thirteen of those sites are in closely related silicides, and none is in an oxide. In our tests on three metals, Vzz was 0.4 to 1.6 times the measured one.", "Spin–orbit coupling is left out, which can move the gradients at and beside Gd. In our tests it moved some heavy elements' by next to nothing, and Bi's in Bi₂Se₃ by over half.", "The gradients are those of the magnetic state, whose order, uneven filling of the orbitals or slight distortion can give a site a gradient or an asymmetry that the structure's symmetry forbids.", "The remaining notes are on the crystal's structure and ground state.", "The gap in r²SCAN is typically 20 to 30% too narrow, by our tests.", "r²SCAN can choose the wrong magnetic order, or give one to a crystal that really has none."], "structure": {"cell": {"a": 3.707, "c": 19.732}, "sites": [["Sr", "2a", 0, 0, 0], ["Gd", "4e", 0, 0, 0.1815], ["Al", "4e", 0, 0, 0.4053], ["O", "2b", 0, 0, 0.5], ["O", "4e", 0, 0, 0.2964], ["O", "8g", 0, 0.5, 0.104]], "relaxed_in": "r²SCAN", "starting_structure": "a calculated one from the Materials Project"}, "values": {"sites": {"Gd": {"isomer_shift_mm_per_s": 0.57, "quadrupole_coupling_mm_per_s": -9.04, "Vzz_1e21_V_per_m2": -20.5, "asymmetry": 0.0, "Vzz_axis": "along c (towards a neighbouring O)"}}}, "ground_state": {"method": "r²SCAN", "program": "dft", "energy_above_hull_meV_per_atom": 0, "magnetic_order": "antiferromagnetic"}, "notes_on_the_results": {"notes": ["No hyperfine field is given, since in our tests at Eu and Gd its contact part was 3 to 8 times the whole measured field."]}, "run_times": {"this_property": ["r²SCAN single point with electric field gradients (24 atoms, 144 k-points, spin-polarised): 24 s on 16 vCPUs (AMD EPYC)."]}}